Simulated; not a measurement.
{"formula": "Ag2Rh3O8", "space_group": "C2/m", "property": "band gap", "method": {"name": "HSE06, without phonons or spin–orbit coupling", "program": "dft", "known_error": "In our one test on a magnet of a 4d or 5d metal HSE06's gap was about 2 eV wider than the measured one, and in 44 magnetic insulators of 3d metals it missed by 0.7 eV on average."}, "notes": ["The least direct gap is taken within one spin.", "HSE06's band edges were sought on its k-mesh, at points where the ground state's bands lie at or near their edges, and where its own levels pointed to a narrower gap. So a place that symmetry doesn't fix is usually taken from those bands, and is only rough.", "An atomic sphere holds only a third to three quarters of a 4d or 5d ion's spin.", "Coordinates of k are in the reciprocal axes of the conventional cell.", "The remaining notes are on the crystal's structure and ground state.", "Without a U, r²SCAN can turn an insulating oxide or halide with moments into a metal.", "r²SCAN can give a metal moments that are too large, or that the real one lacks, and can choose the wrong order."], "caution": "Some of these results are doubtful; see the notes after them.", "structure": {"cell": {"a": 11.559, "b": 6.091, "c": 5.229, "beta": 118.11}, "sites": [["Ag", "4i", 0.3018, 0, 0.797], ["Rh", "2a", 0, 0, 0], ["Rh", "4h", 0, 0.2574, 0.5], ["O", "4i", 0.0996, 0, 0.7677], ["O", "4i", 0.3912, 0, 0.2747], ["O", "8j", 0.0984, 0.2229, 0.2898]], "relaxed_in": "r²SCAN", "starting_structure": "a calculated one from the Alexandria database"}, "values": {"band_gap_eV": 0.41, "gap_type": "indirect", "valence_top_at": "near k = (0.4, 0, −0.2)", "conduction_bottom_at": "zone-boundary point k = (1, 0, 0)", "least_direct_gap_eV": 0.61, "least_direct_gap_at": "near k = (0.38, 0.22, 0.34)", "sizes_of_the_largest_moments_within_atomic_spheres_μB": {"Rh": 0.66, "O": 0.36}}, "ground_state": {"method": "r²SCAN", "program": "dft", "energy_above_hull_meV_per_atom": 103, "band_gap_eV": 0.0, "magnetic_order": "ferromagnetic", "kind_of_order_is_decided_in_this_method": false}, "notes_on_the_results": {"notes": ["Both edges belong to the minority spin.", "HSE06 can hold up moments and open a false gap in a compound of a 4d or 5d metal that is really a metal, as many ruthenates and molybdates are.", "The remaining notes are on the crystal's structure and ground state.", "Started from a learned potential's guess instead, DFT relaxes the crystal into another form, with space group C2/m and 12.40 Å³ per atom, which is 8 meV per atom lower, and which the energy above the hull doesn't count.", "In its magnetic order, a distortion shifts atoms by up to 0.02 Å, which is averaged out in the structure that is given.", "The ground state leaves out spin–orbit coupling, which is strong on Rh, and can change or remove the moments, and with them the order and any gap."]}, "run_times": {"this_property": ["HSE06 single point with band energies, 4 runs (13 atoms, 5×5×5 k-mesh, spin-polarised): from 2.1 min (bands at 15 k-points) to 2.7 min (bands at 17 k-points) on 16 vCPUs (AMD EPYC), summing to 9.1 min.", "PBEsol+U single point, 6 runs (13 atoms, 16 k-points, spin-polarised): 8 to 26 s each on 4 vCPUs, summing to 89 s.", "PBEsol+U search for the lowest filling of the orbitals (13 atoms, 16 k-points, spin-polarised, light settings): 59 s on 4 vCPUs (Intel Xeon).", "Together these used 2.6 vCPU-hours."]}}